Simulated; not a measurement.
{"formula": "Y3Al5O12", "space_group": "Ia-3d", "property": "core-level binding energy in X-ray photoemission", "of": {"line": "Al 2p3/2"}, "method": {"name": "HSE06 without the valence electrons' spin–orbit coupling, with a core electron taken out of one atom in a supercell of 80 atoms, and the valence electrons relaxed (ΔSCF)", "program": "dft", "known_error": "In our tests without moments, this calculation in HSE06 missed 25 measured lines of B to Ti by 0.45 eV on average, mostly on the low side."}, "notes": ["The hole leaves the supercell charged. The DFT code adds 0.64 eV for its periodic images, with the electrons' permittivity of 3.4 that it gives in r²SCAN.", "Counted from the valence band's top, an energy tells as much of that top as of the atom's charge, and a spectrum that is counted from the Fermi level would lie higher.", "The sites of Al are numbered as the structure lists them, and a value without a site is the mean over its atoms.", "The energies are the calculation's own, with no measured line to set their scale. In the supercell, the DFT code's search for a lower state of the electrons was off. Satellites, vibrations and surfaces are left out.", "The remaining notes are on the crystal's structure and ground state.", "The gap in r²SCAN is typically 20 to 30% too narrow, by our tests."], "structure": {"cell": {"a": 12.01}, "sites": [["Y", "24c", 0.125, 0, 0.25], ["Al", "16a", 0, 0, 0], ["Al", "24d", 0.375, 0, 0.25], ["O", "96h", 0.0307, 0.0504, 0.6489]], "relaxed_in": "r²SCAN", "starting_structure": "a measured one from the Crystallography Open Database"}, "values": {"binding_energy_from_the_valence_band_top_eV": 70.4, "binding_energy_from_the_valence_band_top_by_site_eV": {"Al1": 70.55, "Al2": 70.3}, "counted_from": "the valence band's top"}, "ground_state": {"method": "r²SCAN", "program": "dft", "energy_above_hull_meV_per_atom": 0, "magnetic_order": "none"}, "notes_on_the_results": {"notes": ["The same calculation in plain r²SCAN gives a mean of 72.75 eV. Part of that difference is the core's own, and alike in all of the element's crystals."]}, "run_times": {"this_property": ["HSE06 single point (80 atoms, 2×2×2 k-mesh): 33 s on 16 vCPUs (AMD EPYC).", "r²SCAN DFPT permittivity and Born charges with their ground state (80 atoms, 3×3×3 k-mesh, 3×3×3 k-mesh for the density and further k-points of its own for the field's response): 47 s on 16 vCPUs (AMD EPYC).", "pydefect, image-charge correction: 2 s on 4 vCPUs (AMD EPYC).", "HSE06 ΔSCF core-level binding energy from a ground state and a spin-polarised core-hole run, 2 runs (80 atoms, 2×2×2 k-mesh): 13 to 16 min each on 16 vCPUs (AMD EPYC).", "r²SCAN single point (80 atoms, 2×2×2 k-mesh): 14 s on 4 vCPUs (AMD EPYC).", "r²SCAN ΔSCF core-level binding energy from a ground state and a spin-polarised core-hole run, 2 runs (80 atoms, 2×2×2 k-mesh): 31 to 35 s each on 16 vCPUs (AMD EPYC).", "Together these used 8.3 vCPU-hours."]}}